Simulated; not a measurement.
{"material": "amorphous Al₀.₆Ta₀.₄O₁.₉ on monolayer MoS₂", "family": "amorphous insulators on monolayer channels", "design": {"channel": "MoS2", "host": "Al", "guest": "Ta", "share": 0.4, "nitrogen": 0}, "what": "one periodic stack of amorphous Al₀.₆Ta₀.₄O₁.₉ and monolayer MoS₂, with two interfaces", "formula": "Al24Mo12Ta16H8O80S24", "method": "A stack is periodic, with one perfect trigonal prismatic sheet of 12 formula units between the two faces of a film of the insulator. The film was melted and quenched alone by the learned potential PET-MAD, with every mass set to 25 u, and four hydrogens on each face, which extra anions balance (two H₂O in an oxide). Restraints kept it within 21 Å, the anions apart, and each hydrogen on an anion near its face. That potential, with D3's dispersion, laid the sheet on the film and set the stack's height. Then r²SCAN+rVV10 relaxed its atoms for up to about eight steps at Γ, and r²SCAN at one other k-point lined up the sheet and the film's middle by the potentials at their atoms. The insulator's edges are medians over 6 cells of the glass alone, which PET-MAD quenched and r²SCAN relaxed. They are from PBE0 with 1/ε∞ of exact exchange, in one snapshot of PET-MAD's zero-point and 300 K vibrations. The sheet is cut from the 2H crystal, as r²SCAN+rVV10 relaxes that. Its edges are the free sheet's in HSE06, each moved as spin–orbit coupling moves r²SCAN's. The code is our DFT code, but for the crystal, the spin–orbit shifts and the glass's ε∞, which are VASP's.", "check_against_measurements": {"summary": "This method failed its check, against 20 barriers for holes by photoemission on MoS₂ and WS₂ of one or more layers. A change of insulator was 1.31 eV off (root mean square), where 0.5 was allowed and predicting no change gives 1.28. The values were 1.0 eV off, and the worst, one each of TiO₂ and ZnO, 2.5 eV. Three changes of channel on silica were 0.95 eV off, against 0.57. Six conduction edges by internal photoemission were from 0.4 eV too low to 1.4 eV too high. These figures are from before hydrogen was tethered to the anions in the melt. The channel's gap, which the barrier for electrons subtracts, is unchecked, as are the density, the permittivity and the bonds.", "properties": {}}, "caveats": ["The barriers rest on the dipoles of the film's faces, which the potential and the assumed amount of hydrogen set, and the standard errors leave that out. The potential feels no long-range field, and nothing keeps a film unpolarised. So a stack's barriers are for the film's middle, between faces whose own can differ by 2 eV. An insulator that is grown on a sheet may meet it quite differently, and its screening of the sheet's gap isn't included.", "A stack has a gap if r²SCAN gives it over 0.3 eV at its one k-point. The others are averaged in, and the mean is unsound if they are the majority.", "By our own rule, a cell is partly crystallised if its cations' strongest Bragg peak is over half a perfect crystal's. Glassy ones have 0.15 to 0.4 of it, and some lie between.", "The hybrid's gaps of these glasses can miss those of real films by about 2 eV either way. Silica's is 9.9 eV against a measured 8.9 (Afanas'ev and Stesmans, 2000).", "The quick quench leaves defects in some films, such as molecules of water, or silicon with under four anions."], "against_photoemission": "This very pair wasn't compared. In the check's Al₂O₃ on monolayer MoS₂, the insulator's conduction edge over the channel's valence edge is 0.31 eV above one group's measured value, and the barrier for holes is 0.61 eV below one group's measured value. In the check's Al₂O₃ on multilayer MoS₂, the barrier for holes is within 0.1 eV of the median of 2 series of measurements (whose values span 0.0 eV). In the check's Al₀.₇₁Hf₀.₂₉O₁.₆₅ on multilayer MoS₂, the barrier for holes is 0.25 eV below one group's measured value. This design may miss by another amount.", "this_stack": {"electron_barrier_ev": 1.409, "hole_barrier_ev": 2.99, "r2scan_gap_at_one_k_point_ev": 2.036}, "mean_of_all_stacks": {"electron_barrier_ev": 1.763, "hole_barrier_ev": 2.636, "percent_with_a_gap": 100.0}, "partly_crystallised": false, "strongest_bragg_peak_of_the_cations": 0.166, "closest_pair_across_without_hydrogen": {"atoms": "S–O", "angstrom": 2.83}, "hydrogens_on_no_anion": 0, "quench_ps": 14.4, "structure_from_learned_potential": {"lattice_angstrom": [[11.0, 0.0, 0.0], [-5.5, 9.526, 0.0], [0.0, 0.0, 26.384]], "sites_fractional": [["Mo", 0.1832, 0.688, 0.0552], ["S", 0.8475, 0.3535, 0.9975], ["S", 0.849, 0.3548, 0.1152], ["Mo", 0.3488, 0.0207, 0.0562], ["S", 0.0148, 0.6881, 0.9969], ["S", 0.0178, 0.6887, 0.1138], ["Mo", 0.1819, 0.1872, 0.0564], ["S", 0.8484, 0.8551, 0.9971], ["S", 0.8489, 0.8548, 0.1153], ["Mo", 0.3487, 0.5205, 0.056], ["S", 0.0153, 0.1864, 0.9974], ["S", 0.0147, 0.1872, 0.1151], ["Mo", 0.5147, 0.8542, 0.0558], ["S", 0.1822, 0.5194, 0.9969], ["S", 0.182, 0.5211, 0.1143], ["Mo", 0.5145, 0.3532, 0.0566], ["S", 0.1827, 0.0218, 0.9973], ["S", 0.182, 0.0206, 0.1152], ["Mo", 0.6816, 0.6899, 0.0562], ["S", 0.3485, 0.3534, 0.9975], ["S", 0.3483, 0.3545, 0.1152], ["Mo", 0.8483, 0.0207, 0.0562], ["S", 0.5145, 0.6874, 0.9971], ["S", 0.5143, 0.6882, 0.1149], ["Mo", 0.6811, 0.1866, 0.0566], ["S", 0.3497, 0.8558, 0.9967], ["S", 0.3483, 0.8539, 0.1147], ["Mo", 0.8498, 0.5215, 0.0563], ["S", 0.515, 0.1867, 0.9977], ["S", 0.5148, 0.1868, 0.1157], ["Mo", 0.0156, 0.8548, 0.056], ["S", 0.6823, 0.5228, 0.9988], ["S", 0.6832, 0.5236, 0.1144], ["Mo", 0.015, 0.3531, 0.056], ["S", 0.682, 0.0211, 0.9974], ["S", 0.6812, 0.02, 0.1153], ["Al", 0.544, 0.6977, 0.6445], ["O", 0.1571, 0.4888, 0.4495], ["O", 0.1866, 0.3237, 0.7148], ["Ta", 0.639, 0.5259, 0.6903], ["Ta", 0.6555, 0.0063, 0.8], ["O", 0.7858, 0.3673, 0.3041], ["Al", 0.3718, 0.0466, 0.7978], ["Al", 0.3923, 0.8194, 0.5125], ["O", 0.4525, 0.2203, 0.2871], ["O", 0.7144, 0.6566, 0.4515], ["Ta", 0.0278, 0.292, 0.5444], ["O", 0.0031, 0.8015, 0.8281], ["Al", 0.9963, 0.655, 0.6378], ["O", 0.5783, 0.6525, 0.7061], ["O", 0.1742, 0.1633, 0.3292], ["O", 0.8864, 0.3934, 0.709], ["Al", 0.0061, 0.4964, 0.4553], ["O", 0.5505, 0.8412, 0.837], ["O", 0.5478, 0.0883, 0.7903], ["O", 0.2291, 0.9475, 0.3613], ["O", 0.4809, 0.1392, 0.3887], ["O", 0.6446, 0.4021, 0.2162], ["O", 0.7419, 0.7941, 0.8072], ["O", 0.8999, 0.1441, 0.2979], ["O", 0.7318, 0.4782, 0.5468], ["O", 0.1236, 0.6319, 0.884], ["O", 0.5718, 0.3347, 0.668], ["O", 0.2947, 0.0476, 0.7388], ["O", 0.8939, 0.1606, 0.6803], ["O", 0.5293, 0.6098, 0.3879], ["O", 0.1712, 0.6823, 0.215], ["O", 0.3772, 0.6529, 0.6291], ["O", 0.9721, 0.8917, 0.4622], ["O", 0.5415, 0.8987, 0.5505], ["O", 0.8159, 0.5921, 0.6498], ["Al", 0.3384, 0.9911, 0.4184], ["Ta", 0.9816, 0.0776, 0.3425], ["O", 0.0203, 0.3578, 0.8854], ["O", 0.0045, 0.6545, 0.479], ["Ta", 0.3122, 0.4068, 0.768], ["O", 0.0437, 0.5951, 0.7904], ["O", 0.9887, 0.0524, 0.8628], ["O", 0.7297, 0.9227, 0.4797], ["O", 0.6033, 0.58, 0.621], ["Ta", 0.7093, 0.314, 0.5185], ["O", 0.9964, 0.0286, 0.7532], ["O", 0.4159, 0.4465, 0.4722], ["Ta", 0.5545, 0.3764, 0.8313], ["Al", 0.8974, 0.7135, 0.445], ["O", 0.263, 0.0946, 0.4424], ["O", 0.8894, 0.6556, 0.2052], ["Ta", 0.6009, 0.7542, 0.4367], ["O", 0.8619, 0.1073, 0.5567], ["O", 0.62, 0.3477, 0.4621], ["O", 0.5551, 0.1805, 0.5551], ["O", 0.0601, 0.5369, 0.6303], ["Al", 0.7697, 0.6283, 0.5842], ["Al", 0.1264, 0.7439, 0.8305], ["O", 0.9238, 0.0997, 0.4069], ["Al", 0.2252, 0.5906, 0.5961], ["O", 0.3976, 0.3311, 0.379], ["Ta", 0.7201, 0.9188, 0.5534], ["Al", 0.0991, 0.758, 0.5329], ["Al", 0.3008, 0.5109, 0.4832], ["O", 0.4353, 0.6982, 0.4794], ["O", 0.9413, 0.8969, 0.3327], ["O", 0.5302, 0.5323, 0.8412], ["Ta", 0.2215, 0.9962, 0.6749], ["O", 0.1803, 0.3124, 0.8182], ["Al", 0.8593, 0.5152, 0.3502], ["O", 0.3958, 0.203, 0.8283], ["O", 0.7278, 0.1629, 0.3703], ["O", 0.7089, 0.1774, 0.4637], ["Al", 0.7501, 0.069, 0.4221], ["O", 0.1122, 0.0754, 0.6597], ["Ta", 0.9328, 0.9182, 0.8118], ["Al", 0.7697, 0.1927, 0.3055], ["O", 0.6029, 0.3696, 0.8985], ["Al", 0.6827, 0.2753, 0.406], ["Al", 0.5521, 0.6909, 0.8125], ["O", 0.8805, 0.4271, 0.4074], ["O", 0.3851, 0.5957, 0.7788], ["O", 0.1199, 0.8722, 0.2665], ["O", 0.7798, 0.2952, 0.6098], ["O", 0.6799, 0.8794, 0.6323], ["O", 0.2364, 0.7248, 0.5512], ["O", 0.6464, 0.1371, 0.2578], ["O", 0.7614, 0.7737, 0.556], ["Al", 0.9304, 0.3402, 0.6502], ["Al", 0.0489, 0.8133, 0.3342], ["O", 0.0518, 0.313, 0.6121], ["Ta", 0.5451, 0.4593, 0.4205], ["O", 0.2169, 0.4722, 0.545], ["O", 0.1706, 0.944, 0.5354], ["O", 0.6043, 0.0749, 0.6678], ["Al", 0.0433, 0.1511, 0.7016], ["Al", 0.6296, 0.284, 0.2625], ["O", 0.7856, 0.5878, 0.7428], ["O", 0.3711, 0.0684, 0.6302], ["O", 0.9879, 0.6381, 0.3054], ["Al", 0.7211, 0.0138, 0.6779], ["O", 0.9392, 0.6926, 0.3848], ["O", 0.1144, 0.1991, 0.5125], ["Ta", 0.5792, 0.1962, 0.6285], ["O", 0.7223, 0.3756, 0.8083], ["O", 0.8392, 0.1459, 0.8181], ["O", 0.4863, 0.4029, 0.7534], ["O", 0.672, 0.9419, 0.738], ["O", 0.926, 0.3795, 0.5136], ["Al", 0.0107, 0.2208, 0.8471], ["O", 0.6759, 0.4388, 0.3748], ["O", 0.3453, 0.8895, 0.4643], ["O", 0.9682, 0.7072, 0.5782], ["Ta", 0.1263, 0.0407, 0.4897], ["Ta", 0.348, 0.1657, 0.3441], ["O", 0.1142, 0.8011, 0.6729], ["Al", 0.0328, 0.6912, 0.2419], ["Ta", 0.8685, 0.4853, 0.7634], ["O", 0.2843, 0.8883, 0.8267], ["O", 0.6297, 0.8962, 0.3945], ["H", 0.1655, 0.595, 0.2067], ["H", 0.2194, 0.9219, 0.2604], ["H", 0.8008, 0.5693, 0.211], ["H", 0.5628, 0.4093, 0.2097], ["H", 0.6244, 0.4317, 0.9274], ["H", 0.1885, 0.6704, 0.912], ["H", 0.9419, 0.3317, 0.9079], ["H", 0.0871, 0.5257, 0.8821]]}, "structure_after_r2scan": {"lattice_angstrom": [[11.0, 0.0, 0.0], [-5.5, 9.526, 0.0], [0.0, 0.0, 26.384]], "sites_fractional": [["Mo", 0.1933, 0.6921, 0.0501], ["S", 0.8579, 0.3572, 0.9924], ["S", 0.8604, 0.3588, 0.1107], ["Mo", 0.3589, 0.0238, 0.0511], ["S", 0.025, 0.6922, 0.9917], ["S", 0.0283, 0.6926, 0.1094], ["Mo", 0.1929, 0.1917, 0.0504], ["S", 0.8599, 0.859, 0.9908], ["S", 0.8587, 0.8575, 0.1098], ["Mo", 0.3605, 0.5249, 0.0501], ["S", 0.0262, 0.1914, 0.9913], ["S", 0.026, 0.191, 0.1097], ["Mo", 0.5263, 0.8583, 0.0501], ["S", 0.1928, 0.5242, 0.9913], ["S", 0.1938, 0.5254, 0.1092], ["Mo", 0.526, 0.3573, 0.051], ["S", 0.1931, 0.0247, 0.9914], ["S", 0.1922, 0.025, 0.1099], ["Mo", 0.6931, 0.6923, 0.0498], ["S", 0.3602, 0.3574, 0.9912], ["S", 0.3595, 0.3585, 0.1098], ["Mo", 0.8595, 0.0246, 0.0504], ["S", 0.5263, 0.6919, 0.9907], ["S", 0.5268, 0.6917, 0.1092], ["Mo", 0.6925, 0.1907, 0.0518], ["S", 0.3595, 0.8588, 0.991], ["S", 0.3596, 0.8571, 0.11], ["Mo", 0.8601, 0.5254, 0.0512], ["S", 0.5257, 0.1887, 0.9929], ["S", 0.5253, 0.1908, 0.1109], ["Mo", 0.0257, 0.8584, 0.0506], ["S", 0.6933, 0.524, 0.9916], ["S", 0.6931, 0.5265, 0.1095], ["Mo", 0.0259, 0.3577, 0.0507], ["S", 0.6934, 0.0262, 0.9913], ["S", 0.6926, 0.0232, 0.1102], ["Al", 0.5445, 0.7059, 0.6507], ["O", 0.1558, 0.4762, 0.4573], ["O", 0.191, 0.2897, 0.716], ["Ta", 0.6404, 0.5325, 0.6936], ["Ta", 0.6207, 0.993, 0.8033], ["O", 0.788, 0.3624, 0.3083], ["Al", 0.3484, 0.0583, 0.798], ["Al", 0.3957, 0.8203, 0.5149], ["O", 0.4561, 0.222, 0.2901], ["O", 0.7213, 0.6604, 0.4534], ["Ta", 0.0363, 0.2986, 0.5459], ["O", 0.9681, 0.782, 0.8312], ["Al", 0.9932, 0.6525, 0.6381], ["O", 0.5807, 0.662, 0.7127], ["O", 0.1758, 0.162, 0.3326], ["O", 0.8936, 0.4037, 0.7082], ["Al", 0.0093, 0.4946, 0.4586], ["O", 0.5048, 0.81, 0.8277], ["O", 0.5235, 0.093, 0.7997], ["O", 0.2326, 0.9468, 0.3636], ["O", 0.4844, 0.14, 0.3916], ["O", 0.6511, 0.3981, 0.2185], ["O", 0.7219, 0.8025, 0.8039], ["O", 0.8997, 0.1389, 0.3024], ["O", 0.7304, 0.4816, 0.5492], ["O", 0.1135, 0.6338, 0.8834], ["O", 0.5698, 0.3454, 0.6637], ["O", 0.2796, 0.049, 0.7371], ["O", 0.8875, 0.1612, 0.6829], ["O", 0.5292, 0.6092, 0.3916], ["O", 0.1711, 0.6773, 0.2179], ["O", 0.3783, 0.6622, 0.6346], ["O", 0.9771, 0.8925, 0.4634], ["O", 0.5423, 0.9022, 0.554], ["O", 0.8151, 0.5936, 0.6513], ["Al", 0.3412, 0.9911, 0.4205], ["Ta", 0.9836, 0.0753, 0.3469], ["O", 0.9956, 0.3526, 0.8825], ["O", 0.0096, 0.6545, 0.4811], ["Ta", 0.2976, 0.3526, 0.7738], ["O", 0.0582, 0.6158, 0.7893], ["O", 0.9658, 0.0397, 0.8659], ["O", 0.7288, 0.928, 0.4831], ["O", 0.6046, 0.5917, 0.6256], ["Ta", 0.7141, 0.3184, 0.5221], ["O", 0.9809, 0.0174, 0.7546], ["O", 0.4248, 0.4486, 0.4764], ["Ta", 0.5637, 0.3826, 0.8253], ["Al", 0.9038, 0.7148, 0.4467], ["O", 0.2665, 0.0938, 0.445], ["O", 0.8925, 0.655, 0.2042], ["Ta", 0.6076, 0.7555, 0.4398], ["O", 0.8659, 0.114, 0.558], ["O", 0.6271, 0.3515, 0.4642], ["O", 0.5512, 0.1831, 0.5543], ["O", 0.0594, 0.5372, 0.6293], ["Al", 0.7673, 0.6324, 0.5869], ["Al", 0.1102, 0.7524, 0.8339], ["O", 0.9317, 0.1023, 0.4119], ["Al", 0.23, 0.5967, 0.5993], ["O", 0.4008, 0.3302, 0.3822], ["Ta", 0.7227, 0.9258, 0.5574], ["Al", 0.1008, 0.7589, 0.5352], ["Al", 0.309, 0.5108, 0.4882], ["O", 0.4393, 0.6985, 0.4826], ["O", 0.9421, 0.8943, 0.3372], ["O", 0.5567, 0.5432, 0.8368], ["Ta", 0.2105, 0.9916, 0.6726], ["O", 0.1456, 0.2864, 0.8181], ["Al", 0.8636, 0.5149, 0.3521], ["O", 0.3688, 0.2308, 0.8157], ["O", 0.7294, 0.1595, 0.375], ["O", 0.7154, 0.1808, 0.4676], ["Al", 0.7559, 0.0687, 0.427], ["O", 0.0842, 0.0512, 0.6574], ["Ta", 0.9119, 0.9097, 0.8138], ["Al", 0.7686, 0.1864, 0.3099], ["O", 0.5794, 0.3425, 0.893], ["Al", 0.6874, 0.2755, 0.4096], ["Al", 0.5367, 0.6772, 0.802], ["O", 0.8865, 0.4272, 0.4097], ["O", 0.3649, 0.5423, 0.7784], ["O", 0.1203, 0.8715, 0.2685], ["O", 0.7753, 0.2959, 0.6091], ["O", 0.6791, 0.8871, 0.6364], ["O", 0.2391, 0.727, 0.5533], ["O", 0.6449, 0.1313, 0.2627], ["O", 0.7644, 0.7815, 0.5592], ["Al", 0.927, 0.3422, 0.6493], ["Al", 0.0509, 0.8119, 0.3356], ["O", 0.0504, 0.3115, 0.6143], ["Ta", 0.549, 0.46, 0.4225], ["O", 0.2275, 0.4771, 0.5504], ["O", 0.1726, 0.9446, 0.5378], ["O", 0.5972, 0.0849, 0.6691], ["Al", 0.0284, 0.1333, 0.7015], ["Al", 0.6333, 0.2814, 0.2658], ["O", 0.7988, 0.6034, 0.7429], ["O", 0.3627, 0.0734, 0.6292], ["O", 0.9835, 0.6366, 0.3057], ["Al", 0.7107, 0.0219, 0.6802], ["O", 0.9486, 0.6923, 0.3872], ["O", 0.1213, 0.2026, 0.5157], ["Ta", 0.5703, 0.2012, 0.6275], ["O", 0.7364, 0.39, 0.807], ["O", 0.804, 0.1203, 0.8244], ["O", 0.5096, 0.4075, 0.7508], ["O", 0.6455, 0.9495, 0.7392], ["O", 0.9297, 0.3838, 0.517], ["Al", 0.9815, 0.2051, 0.85], ["O", 0.6815, 0.4425, 0.3775], ["O", 0.3498, 0.8884, 0.4657], ["O", 0.9668, 0.708, 0.5791], ["Ta", 0.1292, 0.0417, 0.492], ["Ta", 0.3502, 0.165, 0.3464], ["O", 0.1156, 0.7973, 0.6727], ["Al", 0.0334, 0.6907, 0.2424], ["Ta", 0.8837, 0.5024, 0.7623], ["O", 0.2547, 0.9117, 0.8332], ["O", 0.6436, 0.8961, 0.3961], ["H", 0.1675, 0.5921, 0.2079], ["H", 0.219, 0.9242, 0.2612], ["H", 0.8028, 0.5693, 0.2099], ["H", 0.5678, 0.3997, 0.2089], ["H", 0.6006, 0.3909, 0.9254], ["H", 0.1597, 0.6642, 0.9161], ["H", 0.9194, 0.3308, 0.9055], ["H", 0.0766, 0.5278, 0.8795]]}, "definitions": "The barrier for holes is the channel's valence edge less the insulator's, and that for electrons is the insulator's conduction edge less the channel's. By our own rule, the glass's valence edge passes over one filled level for every 20 anions, which in oxides usually puts it 0.2 to 0.7 eV under the highest, and with nitrogen can put it further. Its conduction edge passes over up to as many empty levels that are spread over fewer than ten atoms.", "run_times": ["r²SCAN and HSE06 on the channel in our DFT code, 2 runs (3 to 12 atoms): 8 to 30 s each on 16 vCPUs (AMD EPYC, Intel Xeon).", "melt, quench and vibrations of the glass with PET-MAD, 6 runs (110 atoms): 2,132 to 2,252 s each on 4 vCPUs (AMD EPYC).", "r²SCAN relaxation of the glass in our DFT code, 6 runs (110 atoms): 205 to 323 s each on 16 vCPUs (AMD EPYC, Intel Xeon).", "levels of the glass in our DFT code, once with HSE06 and twice with dielectric-dependent PBE0, 6 runs (110 atoms): 183 to 778 s each on 16 vCPUs (AMD EPYC, Intel Xeon).", "melt and quench of the film with PET-MAD, 16 runs (128 atoms): 789 to 2,928 s each on 4 vCPUs (AMD EPYC, Intel Xeon).", "relaxation of the sheet on the film with PET-MAD and D3, 16 runs (164 atoms): 311 to 569 s each on 4 vCPUs (AMD EPYC).", "r²SCAN+rVV10 relaxation of the stack in our DFT code, 16 runs (164 atoms): 71 to 203 s each on 16 vCPUs (AMD EPYC, Intel Xeon)."]}